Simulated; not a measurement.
{"formula": "MgCo5Ga4", "space_group": "P4/mmm", "property": "magnetocrystalline anisotropy and orbital moments", "method": {"name": "r²SCAN with spin–orbit coupling, in the projected form, by second variation, summed by tetrahedra", "program": "dft", "known_error": "On 20 ferromagnetic metals in our tests, given their measured structures and orders, it had the measured easy direction for 16 and the anisotropy constant within a factor of two for 10, but another order can reverse its sign. r²SCAN has no unique form for spins that can tilt. On 60 random magnets with small cells, in the DFT code but with smearing, older PAW data and coarser k-meshes, the spin–orbit part in its multicollinear form, which we trust less, differed from the projected form's by a median of 21%, and had the other sign for 6. In the projected form, second variation came within 10% of self-consistent runs for 56 of the 58 of those that had both."}, "notes": ["The anisotropy is for 0 K, and includes the dipolar energy. We haven't tested the orbital moments against measurements.", "The remaining notes are on the crystal's structure and ground state.", "r²SCAN puts the magnetic metals Cr, Fe and Co too low in energy beside many of their compounds, so one that has been made can seem unstable, most of all where that element is among its competing phases.", "r²SCAN can give a metal moments that are too large, or that the real one lacks, and can choose the wrong order."], "caution": "The crystal's structure or ground state is in some doubt; see the notes after the results.", "structure": {"cell": {"a": 2.91, "c": 14.324}, "sites": [["Mg", "1a", 0, 0, 0], ["Co", "1d", 0.5, 0.5, 0.5], ["Co", "2h", 0.5, 0.5, 0.1145], ["Co", "2h", 0.5, 0.5, 0.3058], ["Ga", "2g", 0, 0, 0.2043], ["Ga", "2g", 0, 0, 0.4018]], "relaxed_in": "r²SCAN", "starting_structure": "a calculated one from the Alexandria database"}, "values": {"anisotropy_constant_MJ_per_m3": 0.68, "anisotropy_energy_meV_per_magnetic_atom": 0.1, "easy_axis": "a", "hard_axis": "c", "direction_is_clear_of_the_k_point_error": true, "orbital_moments_μB": {"spins along a": {"Co1": 0.036, "Co2": 0.064, "Co3": 0.046}, "spins along b": {"Co1": 0.04, "Co2": 0.055, "Co3": 0.045}}}, "ground_state": {"method": "r²SCAN", "program": "dft", "energy_above_hull_meV_per_atom": 60, "magnetic_order": "antiferromagnetic"}, "notes_on_the_results": {"notes": ["In the calculated order, spins are opposed in all of the Co2–Co3 pairs at 2.74 Å and in all of the Co1–Co3 pairs at 2.78 Å. An element's sites are numbered as they come in the structure. The real crystal's pattern can be another.", "Spin–orbit coupling is added to the collinear state by second variation. In r²SCAN the spin moments within atomic spheres are Co1 ±0.84, Co2 ±1.10, Co3 ±0.91 μB.", "The easiest direction is a. Spins along b cost 0.103 meV per magnetic atom more, and along c, the hardest, 0.116. The barrier between the first two is K = 0.68 MJ/m³. The order has less symmetry than the crystal, and this is for the domain whose spins are reversed by the shortest step along b and kept by that along a.", "In meV per magnetic atom, the energy along b less that along a is made of +0.096 from spin–orbit coupling in second variation with smearing, +0.000 from removing the smearing and +0.006 from the dipolar fields between the atoms (without a sample's shape). Half the change in each element's spin–orbit energy is Mg +0.000, Co +0.090, Ga +0.005. That splits what two elements cause together equally between them, and would add up to the first part if second order were exact.", "Orbital moments are means over a site's atoms, projected on orthogonalised (Löwdin) atomic orbitals, in second variation, and positive where parallel to the atom's spin.", "The dipolar part is summed over the spin density of the run without spin–orbit coupling. It leaves out each atom's field on itself, taking an atom to be all the points that lie nearest to it. With touching spheres as the atoms, it would be +0.005 meV per magnetic atom, in place of +0.006.", "In its projected form, r²SCAN sees the spin density only along the direction that is being tested, so a tilt of the spins away from that direction has no exchange field.", "The finest k-mesh has 1,440 points. The directions' energies are summed on it by tetrahedra, which have no smearing but converge more slowly with the k-mesh. The density, the spin and orbital moments and the elements' shares have a Gaussian smearing of 0.1 eV. The PAW data and the cutoff, of 561 eV, are the defaults of the DFT code.", "The remaining notes are on the crystal's structure and ground state.", "In its magnetic order, a distortion strains the crystal by up to 2.0%, which is averaged out in the structure that is given."]}, "run_times": {"this_property": ["r²SCAN single point (20 atoms, 180 k-points, spin-polarised): 45 s on 8 vCPUs (Intel Xeon).", "NumPy and SciPy, dipolar sum over the spin density: 9 s on 8 vCPUs (Intel Xeon).", "r²SCAN single point with force-theorem magnetic anisotropy, continued from the converged state, 2 runs (20 atoms, 180 k-points, spin-polarised): 3.8 min and 13 min (1,440-point k-mesh for the non-self-consistent bands) on 8 vCPUs (Intel Xeon).", "Together these used 2.3 vCPU-hours."]}}